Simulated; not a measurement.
{"formula": "CaAg2SiF8", "space_group": "P2/m", "property": "relaxed structure and formation energy", "method": {"name": "r²SCAN", "program": "dft", "known_error": "On oxides and halides in our tests, it missed measured formation enthalpies by 0.07 eV per atom and volumes by 1% on average. Its competing phases and elements may have used any of our builds. Put on one zero, their energies agreed within 0.13 meV per atom in nine of ten, but about one magnetic run in fifty ended in another state."}, "notes": ["The hull is built from a list of measured and predicted phases of these elements, in the same method. Most of those were relaxed by a learned potential and then loosely by DFT, which in a few left the potential's cell as it was.", "In our tests the cohesive energies of 22 transition metals missed by 0.4 eV per atom on average, and a compound carries its elements' errors in proportion.", "A label such as F1 counts that element's sites, in the structure's order.", "The formation energy is relative to fcc Ag, fcc Ca, diamond Si and F₂ molecules.", "Our list of phases has no other structure of this formula, so none was compared.", "r²SCAN puts Cu's and Ag's filled d levels too high, so such a compound's gap is typically 1 to 2 eV too narrow, and can close."], "structure": {"cell": {"a": 4.565, "b": 6.586, "c": 5.648, "beta": 93.02}, "sites": [["Ag", "2i", 0, 0.2735, 0], ["Ca", "1g", 0.5, 0, 0.5], ["Si", "1h", 0.5, 0.5, 0.5], ["F", "2m", 0.1132, 0, 0.2552], ["F", "2n", 0.194, 0.5, 0.3241], ["F", "4o", 0.3628, 0.3127, 0.6719]], "relaxed_in": "r²SCAN", "before_relaxation": {"source": "a calculated one from the Alexandria database", "space_group": "P2/m", "cell": {"a": 4.874, "b": 6.655, "c": 5.692, "beta": 92.41}, "sites": [["Ag", "2i", 0, 0.2712, 0], ["Ca", "1g", 0.5, 0, 0.5], ["Si", "1h", 0.5, 0.5, 0.5], ["F", "2m", 0.158, 0, 0.2397], ["F", "2n", 0.22, 0.5, 0.3122], ["F", "4o", 0.3557, 0.3121, 0.6655]]}}, "values": {"formation_energy_eV_per_atom": -2.829, "energy_above_hull_meV_per_atom": 81, "cohesive_energy_eV_per_atom": 4.46, "band_gap_eV": 2.54, "gap_is_direct": false, "least_direct_gap_eV": 2.56, "density_g_per_cm3": 4.27, "volume_Å3_per_atom": 14.13, "magnetic_order": "none", "dimensions_of_bonding": 3, "is_polar": false, "nearest_neighbours_Å": {"Si–F": 1.67, "Ca–F": 2.18, "Ag–F": 2.35}, "neighbours": {"Ag": "6 F (2 at 2.35, 2 at 2.49 and 2 at 2.56 Å) and 1 Ag at 2.98 Å", "Ca": "6 F (2 at 2.18 and 4 at 2.38 Å) [2 more F at 3.19 Å]", "Si": "6 F (2 at 1.67 and 4 at 1.71 Å) [SiF₆ octahedron]", "F1": "1 Ca at 2.18 Å and 2 Ag at 2.35 Å", "F2": "1 Si at 1.67 Å and 2 Ag at 2.49 Å", "F3": "1 Si at 1.71 Å, 1 Ca at 2.38 Å and 1 Ag at 2.56 Å"}, "shortest_distances_of_other_pairs_Å": {"Ca–Si": 3.29, "Ag–Si": 3.84, "Ag–Ca": 3.97}, "lowest_mixture_of_other_formulas": [{"formula": "Ag2SiF6", "space_group": "C2/m", "share_of_atoms": 0.75, "formation_energy_eV_per_atom": -2.465, "structure_is_from": "Alexandria"}, {"formula": "CaF2", "space_group": "Fm-3m", "share_of_atoms": 0.25, "formation_energy_eV_per_atom": -4.245, "structure_is_from": "the Materials Project"}], "energy_above_that_mixture_meV_per_atom": 81}, "notes_on_the_results": {"notes": ["DFT reaches this structure both by itself and after a learned potential has taken the relaxation's first steps. No distortion of lower symmetry was looked for, except any that an order of spins or orbitals brings, so the crystal may be unstable against one.", "Through its 6 F, Ag shares edges with 2 Ag, and corners with 4 Ca and 4 Si. Through its 6 F, Ca shares edges with 2 Si, and corners with 8 Ag. Through its 6 F, Si shares edges with 2 Ca, and corners with 8 Ag.", "No moments survive from a start with parallel spins.", "The band gap is indirect, from the zone-boundary point k = (0.5, 0, 0) to Γ. The least direct gap lies at Γ. Here k is in the reciprocal axes of the conventional cell."]}, "run_times": {"relaxation_and_ground_state": ["The learned potential PET-MAD, first guess at the structure, which DFT may not use (12 atoms): 11 s on 4 vCPUs (AMD EPYC).", "r²SCAN single point, 2 runs (12 atoms, spin-polarised): 10 s (48 k-points) and 14 s (60 k-points) on 4 vCPUs (AMD EPYC).", "r²SCAN relaxation, 3 runs (12 atoms): from 10 s (36 k-points, 7 steps) to 14 s (60 k-points, 8 steps) on 4 vCPUs (AMD EPYC), summing to 37 s.", "r²SCAN relaxation (12 atoms, 224 k-points, 2 steps): 10 s on 16 vCPUs (AMD EPYC).", "r²SCAN single point with band energies (12 atoms, 60 k-points, bands at 127 k-points): 8 s on 16 vCPUs (AMD EPYC).", "r²SCAN single point with band energies (12 atoms, 60 k-points, bands at 20 k-points): 9 s on 4 vCPUs (AMD EPYC).", "Together these used 10 vCPU-minutes."]}}